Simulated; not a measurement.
{"material": "amorphous SiO₂/largely crystalline HfO₂ with an oxide layer of 75% Ti and 25% W", "family": "dipole layers between amorphous silica and largely crystalline hafnia", "design": {"dopant": "W", "codopant": "Ti", "share": 75}, "added_cations_1e14_per_cm2": {"Ti": 5.44, "W": 1.81}, "method": "Learned potentials made this structure. NEP89 quenched the two films, and PET-MAD relaxed them, and then, with every mass set to 25 u, melted the middle of the stack at 5000 K, held it at 3200 K for 4.5 ps, cooled it to 1400 K in 9 ps and then to 100 K, and relaxed it. r²SCAN at 500 eV (PAW, Γ point, dipole correction) then relaxed it for up to 12 steps, towards 0.12 eV/Å. Atoms tagged 0 stayed where the potentials put them, and those tagged 2 moved as one body. The undoped stacks' and crystalline oxides' values were calculated beforehand in the DFT code, with the same PAW files. A threshold shift is the vacuum step of a blank, which is the same stack with a layer of HfO₂, less this stack's.", "check_against_measurements": "This method missed its check: for six elements, differences between mean shifts were 0.32 V off, where 0.25 was allowed and predicting no change gives 0.44. That supports a large change's direction, and not its size. The other quantities are unchecked. Measured with Ti alone, in other stacks: about +0.25 V for 1 nm of its oxide (Maeng et al., Applied Physics Letters 96, 082905, 2010). No measured shift was compared for W.", "limits": "There is no silicon channel, gate metal or fixed charge, and the layer was put at the interface by hand. The potentials have no explicit long-range electrostatics. PET-MAD's energies favour large dipoles more than r²SCAN's do, so it probably exaggerates differences between layers. The slab's free faces can set its gap. The melt's height is fixed by an assumed volume for each oxide, which the added thickness mostly repeats.", "note": "This is one small glass. Its step scatters from glass to glass by 0.6 to 1.2 V, depending on the layer, so only the mean of many is a prediction. A state's shares are as the DFT code divides it among the atoms, and another division would give other shares.", "zero_of_the_shifts": "The blank only adds HfO₂ to HfO₂, which should shift nothing, yet its vacuum step lies 0.26 ± 0.05 V from that of the stack with no layer, for an unknown cause. So the zero of these shifts is unsure by about that much, and those from the blank were mostly more negative than the measured ones. This layer's mean shift is negative from the blank and positive from the stack with no layer, so the calculation doesn't show which way it moves a threshold.", "threshold_shift_of_all_cells_V": {"mean": -0.244, "standard_error": 0.078, "cells": 125, "mean_from_the_stack_with_no_layer": 0.011}, "r2SCAN": {"vacuum_step_hafnia_less_silica_eV": -0.588, "slab_gap_eV": 3.12, "highest_filled_state_shares": {"Si": 0.0, "O": 0.95, "Hf": 0.05, "Ti": 0.0, "W": 0.0}, "lowest_empty_state_shares": {"Si": 0.0, "O": 0.34, "Hf": 0.02, "Ti": 0.31, "W": 0.34}, "threshold_shift_V": -1.345, "largest_force_left_eV_per_angstrom": 0.344, "dopants": {"Ti": {"effective_coordination_number": 4.13, "oxygen_bond_angstrom": 1.858, "share_of_its_oxygens_on_Si": 0.0, "share_of_its_oxygens_on_Hf": 0.5}, "W": {"effective_coordination_number": 4.49, "oxygen_bond_angstrom": 1.849, "share_of_its_oxygens_on_Si": 0.0, "share_of_its_oxygens_on_Hf": 0.3}}, "Si_O_Si_bridges": 48, "oxygens_on_one_Si": 0, "O_O_bonds": 0}, "structure_from_the_learned_potentials": {"cell_angstrom": [10.5, 10.5, 29.0], "elements": "Si O O O O Si Si O O O Si O Si O O Si Si O Si Si O O O O O O O Si O O Si O O O O O O O Si O Si Si O O Si O Si O O O O Si O O O O Si O O O Si O O Si O O Si O O Si Si Si O Hf Hf O O O O O O O O Hf O Hf O O O O O Hf O Hf O Hf O O O O O Hf Hf O O Hf Hf O O O O O Hf Hf O O O O Hf Hf O O O O Hf Hf O O O O Hf Hf O O Hf Hf O Hf Hf O O O Hf O O O O O Ti O O O O Ti Ti O O O O O O O O Ti Ti O Ti O W W", "tags": "00000101101101110010101010110010110000110110010101101101111000011010010022122212111111222121212112212111221211122211112212211211122222211221221111111111111111111111111111", "positions_angstrom": [[2.89, 8.423, 5.581], [7.888, 6.806, 5.929], [8.286, 2.009, 6.907], [9.665, 8.575, 5.433], [4.387, 8.602, 5.005], [9.273, 1.68, 12.175], [6.776, 9.222, 8.462], [4.163, 3.372, 9.567], [0.185, 4.798, 12.385], [8.072, 8.752, 7.598], [10.494, 9.615, 12.031], [0.312, 5.867, 9.997], [1.938, 3.24, 6.648], [7.304, 0.004, 9.311], [8.366, 5.932, 12.703], [9.221, 5.741, 9.682], [1.843, 8.073, 8.122], [3.144, 2.26, 6.168], [8.211, 7.346, 11.874], [1.388, 6.0, 6.122], [6.184, 2.102, 10.332], [4.971, 0.527, 5.416], [1.47, 8.88, 12.246], [1.742, 9.541, 5.223], [8.708, 4.484, 10.595], [8.966, 5.626, 8.117], [8.471, 7.044, 10.29], [9.096, 4.552, 12.193], [0.643, 9.047, 7.581], [0.4, 2.81, 6.344], [0.428, 1.133, 9.886], [2.182, 4.626, 5.885], [4.057, 8.191, 11.452], [9.019, 8.712, 16.667], [7.006, 9.18, 5.17], [5.868, 2.868, 5.86], [1.496, 6.551, 7.654], [10.315, 5.756, 5.825], [2.471, 7.983, 11.267], [6.022, 8.275, 9.567], [8.16, 8.385, 6.004], [6.779, 0.668, 10.7], [7.927, 0.876, 11.794], [10.125, 0.452, 5.953], [8.85, 5.644, 6.494], [2.014, 1.564, 9.919], [0.329, 9.528, 6.043], [2.122, 8.202, 9.698], [4.987, 1.571, 7.919], [10.123, 2.144, 10.871], [2.115, 6.488, 11.79], [9.874, 1.693, 6.925], [0.132, 10.146, 10.477], [5.662, 10.197, 11.344], [2.157, 7.042, 5.145], [6.687, 7.87, 12.066], [5.583, 8.591, 11.11], [2.087, 4.038, 10.817], [9.33, 8.488, 12.236], [5.635, 9.435, 7.335], [4.702, 1.822, 6.327], [6.578, 3.609, 8.221], [3.113, 8.473, 7.198], [1.194, 5.283, 11.232], [10.178, 0.497, 12.882], [1.97, 3.516, 8.233], [2.584, 3.082, 9.646], [10.328, 1.296, 8.41], [8.047, 4.34, 6.03], [5.494, 2.682, 9.006], [7.188, 3.207, 6.752], [5.518, 9.542, 5.722], [3.494, 2.146, 22.167], [10.493, 0.675, 23.56], [1.76, 7.432, 18.582], [6.989, 2.145, 22.172], [5.239, 4.632, 23.937], [5.244, 7.074, 23.988], [5.271, 5.995, 20.112], [5.245, 9.882, 23.933], [2.92, 0.813, 18.144], [5.182, 0.972, 17.195], [5.177, 8.712, 20.266], [3.423, 10.109, 19.808], [0.185, 8.929, 14.667], [10.342, 4.968, 19.866], [10.49, 4.673, 21.98], [10.488, 7.396, 22.175], [10.499, 9.924, 21.976], [8.75, 9.259, 20.251], [1.746, 9.879, 23.931], [5.15, 7.388, 18.628], [3.491, 4.674, 21.981], [3.499, 4.854, 19.869], [10.492, 2.148, 22.174], [7.133, 4.954, 19.882], [1.787, 8.703, 20.288], [3.492, 7.394, 22.177], [8.74, 4.633, 23.935], [0.168, 3.603, 18.091], [6.996, 7.392, 22.168], [1.634, 2.244, 18.819], [0.226, 5.04, 16.494], [0.16, 6.232, 18.022], [1.746, 1.821, 23.983], [3.494, 0.675, 23.558], [5.483, 2.302, 18.758], [8.738, 7.077, 23.995], [3.486, 8.754, 18.158], [6.92, 9.783, 15.34], [8.771, 3.562, 20.261], [3.498, 9.919, 21.976], [6.992, 5.926, 23.564], [8.74, 3.263, 22.462], [4.378, 10.022, 15.29], [3.604, 3.305, 18.501], [3.456, 6.242, 18.357], [10.205, 1.33, 19.005], [6.991, 0.677, 23.562], [8.741, 8.512, 22.46], [5.133, 0.73, 19.972], [1.739, 4.629, 23.936], [8.746, 9.886, 23.928], [5.332, 3.512, 20.377], [8.786, 2.31, 17.712], [1.741, 8.51, 22.459], [0.143, 6.098, 14.796], [1.81, 0.794, 20.29], [1.724, 3.521, 20.337], [5.24, 1.826, 23.99], [5.241, 3.265, 22.462], [5.245, 8.511, 22.461], [1.736, 7.071, 23.989], [6.992, 9.922, 21.979], [10.487, 5.925, 23.565], [6.913, 9.991, 19.785], [1.666, 6.006, 20.069], [1.742, 3.263, 22.46], [3.489, 5.924, 23.567], [8.746, 6.099, 20.016], [8.74, 1.825, 23.989], [6.993, 4.67, 21.98], [0.088, 10.102, 19.894], [7.444, 1.959, 16.117], [9.886, 0.934, 16.521], [7.389, 6.596, 15.622], [4.973, 7.628, 16.419], [2.266, 4.795, 16.199], [1.169, 7.508, 14.532], [3.442, 4.289, 13.819], [8.821, 3.091, 12.89], [2.109, 10.018, 16.048], [1.85, 7.545, 16.357], [7.046, 5.123, 16.549], [0.017, 9.792, 16.405], [5.252, 4.544, 16.013], [2.323, 2.38, 16.045], [4.573, 2.085, 15.07], [0.568, 9.2, 18.149], [8.8, 4.283, 16.487], [6.74, 6.13, 18.061], [6.982, 3.63, 18.218], [3.12, 7.811, 14.262], [3.329, 0.916, 16.315], [6.122, 0.947, 15.624], [7.437, 1.175, 18.832], [7.332, 8.37, 16.375], [6.635, 8.847, 18.125], [3.512, 8.527, 15.861], [3.644, 3.813, 15.434]]}, "structure_after_r2SCAN": {"cell_angstrom": [10.5, 10.5, 29.0], "elements": "Si O O O O Si Si O O O Si O Si O O Si Si O Si Si O O O O O O O Si O O Si O O O O O O O Si O Si Si O O Si O Si O O O O Si O O O O Si O O O Si O O Si O O Si O O Si Si Si O Hf Hf O O O O O O O O Hf O Hf O O O O O Hf O Hf O Hf O O O O O Hf Hf O O Hf Hf O O O O O Hf Hf O O O O Hf Hf O O O O Hf Hf O O O O Hf Hf O O Hf Hf O Hf Hf O O O Hf O O O O O Ti O O O O Ti Ti O O O O O O O O Ti Ti O Ti O W W", "tags": "00000101101101110010101010110010110000110110010101101101111000011010010022122212111111222121212112212111221211122211112212211211122222211221221111111111111111111111111111", "positions_angstrom": [[2.89, 8.423, 5.581], [7.888, 6.806, 5.929], [8.286, 2.009, 6.907], [9.665, 8.575, 5.433], [4.387, 8.602, 5.005], [9.336, 1.662, 12.178], [6.776, 9.222, 8.462], [4.173, 3.412, 9.54], [0.262, 4.864, 12.412], [8.072, 8.752, 7.598], [10.655, 9.619, 11.967], [0.372, 5.817, 9.962], [1.938, 3.24, 6.648], [7.289, 0.037, 9.268], [8.468, 5.96, 12.756], [9.274, 5.729, 9.683], [1.843, 8.073, 8.122], [3.144, 2.26, 6.168], [8.37, 7.37, 11.899], [1.388, 6.0, 6.122], [6.166, 2.118, 10.335], [4.971, 0.527, 5.416], [1.75, 9.075, 12.196], [1.742, 9.541, 5.223], [8.779, 4.489, 10.633], [8.966, 5.626, 8.117], [8.568, 7.043, 10.313], [9.18, 4.578, 12.229], [0.643, 9.047, 7.581], [0.4, 2.81, 6.344], [0.476, 1.14, 9.864], [2.182, 4.626, 5.885], [4.183, 8.154, 11.453], [10.608, 10.634, 16.422], [7.006, 9.18, 5.17], [5.868, 2.868, 5.86], [1.496, 6.551, 7.654], [10.315, 5.756, 5.825], [2.605, 7.995, 11.221], [6.097, 8.261, 9.587], [8.16, 8.385, 6.004], [6.806, 0.697, 10.673], [7.996, 0.92, 11.705], [10.125, 0.452, 5.953], [8.85, 5.644, 6.494], [2.06, 1.564, 9.877], [0.329, 9.528, 6.043], [2.186, 8.238, 9.677], [4.987, 1.571, 7.919], [10.211, 2.134, 10.892], [2.208, 6.509, 11.678], [9.874, 1.693, 6.925], [0.222, 10.132, 10.418], [5.714, 10.211, 11.32], [2.157, 7.042, 5.145], [6.882, 7.982, 12.083], [5.706, 8.601, 11.142], [2.107, 4.021, 10.838], [9.596, 8.418, 12.214], [5.635, 9.435, 7.335], [4.702, 1.822, 6.327], [6.578, 3.609, 8.221], [3.113, 8.473, 7.198], [1.251, 5.302, 11.227], [10.221, 0.441, 12.833], [1.97, 3.516, 8.233], [2.603, 3.092, 9.643], [10.328, 1.296, 8.41], [8.047, 4.34, 6.03], [5.494, 2.687, 9.004], [7.188, 3.207, 6.752], [5.518, 9.542, 5.722], [5.107, 4.136, 21.987], [12.107, 2.666, 23.38], [3.36, 9.398, 18.418], [8.603, 4.135, 21.991], [6.852, 6.623, 23.756], [6.858, 9.064, 23.807], [6.88, 7.976, 19.909], [6.859, 11.872, 23.753], [4.574, 2.778, 17.989], [6.802, 2.945, 16.965], [6.803, 10.672, 20.073], [5.036, 12.069, 19.632], [1.863, 10.894, 14.488], [11.953, 6.929, 19.691], [12.104, 6.664, 21.799], [12.101, 9.387, 21.994], [12.112, 11.915, 21.795], [10.351, 11.237, 20.07], [3.36, 11.87, 23.75], [6.731, 9.356, 18.423], [5.104, 6.664, 21.801], [5.106, 6.824, 19.682], [12.105, 4.138, 21.993], [8.732, 6.923, 19.693], [3.378, 10.685, 20.108], [5.105, 9.385, 21.997], [10.353, 6.623, 23.755], [1.778, 5.553, 17.923], [8.609, 9.383, 21.988], [3.244, 4.191, 18.652], [1.791, 6.97, 16.354], [1.772, 8.181, 17.845], [3.359, 3.811, 23.803], [5.108, 2.665, 23.378], [7.073, 4.256, 18.57], [10.351, 9.068, 23.814], [5.08, 10.714, 18.011], [8.458, 11.718, 15.125], [10.381, 5.52, 20.072], [5.111, 11.91, 21.796], [8.605, 7.917, 23.384], [10.353, 5.253, 22.282], [5.92, 11.976, 15.07], [5.203, 5.29, 18.307], [5.043, 8.198, 18.176], [11.806, 3.295, 18.835], [8.604, 2.668, 23.382], [10.355, 10.503, 22.279], [6.753, 2.684, 19.778], [3.353, 6.62, 23.755], [10.359, 11.876, 23.747], [6.939, 5.479, 20.185], [10.373, 4.268, 17.572], [3.354, 10.501, 22.279], [1.556, 8.018, 14.683], [3.416, 2.764, 20.108], [3.331, 5.494, 20.146], [6.853, 3.816, 23.809], [6.854, 5.255, 22.282], [6.858, 10.501, 22.28], [3.349, 9.062, 23.809], [8.606, 11.913, 21.798], [12.1, 7.916, 23.385], [8.511, 11.936, 19.589], [3.269, 7.987, 19.907], [3.356, 5.253, 22.279], [5.102, 7.915, 23.386], [10.348, 8.054, 19.806], [10.353, 3.816, 23.809], [8.606, 6.661, 21.8], [1.688, 12.071, 19.721], [9.041, 3.912, 15.937], [11.498, 2.879, 16.35], [8.918, 8.544, 15.398], [6.482, 9.574, 16.177], [3.822, 6.767, 15.932], [2.651, 9.385, 14.354], [5.034, 6.199, 13.592], [8.896, 3.094, 12.909], [3.688, 11.992, 15.918], [3.431, 9.505, 16.194], [8.614, 7.074, 16.358], [1.615, 11.736, 16.244], [6.805, 6.492, 15.852], [3.937, 4.347, 15.898], [6.144, 4.043, 14.86], [2.129, 11.154, 17.979], [10.357, 6.232, 16.363], [8.332, 8.089, 17.853], [8.564, 5.576, 18.054], [4.551, 9.828, 14.0], [4.948, 2.878, 16.144], [7.73, 2.935, 15.377], [9.034, 3.118, 18.639], [8.906, 10.315, 16.162], [8.23, 10.805, 17.904], [5.032, 10.483, 15.613], [5.216, 5.769, 15.233]]}, "run_times": ["melt and quench of 2 cells with the learned potential PET-MAD, 64 runs (170 atoms): 3,708 to 6,446 s each on 4 vCPUs (AMD EPYC).", "r²SCAN relaxation, 128 runs (170 atoms): 111 to 1,023 s each on 16 vCPUs (AMD EPYC, Intel Xeon).", "HSE06 single point, 4 runs (170 atoms): 633 to 946 s each on 16 vCPUs (AMD EPYC, Intel Xeon)."]}